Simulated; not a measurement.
{"formula": "Sr2Ag2SeSF2", "space_group": "P4mm", "property": "a calculation that gave no result", "of": {"calculation": "a search for hops in a learned potential", "settings": {"ion": "Ag", "by": "interstitial"}}, "method": {"name": "a search for hops in a learned potential, for the crystal as relaxed in r²SCAN", "program": "UPET 0.3.1, and the DFT code"}, "notes": ["The remaining notes are on the crystal's structure and ground state.", "r²SCAN puts Cu's and Ag's filled d levels too high, so such a compound's gap is typically 0.6 to 1.1 eV too narrow, and can close."], "structure": {"cell": {"a": 4.113, "c": 9.226}, "sites": [["Ag", "2c", 0.5, 0, 0], ["Sr", "1a", 0, 0, 0.3355], ["Sr", "1b", 0.5, 0.5, 0.6381], ["Se", "1a", 0, 0, 0.7975], ["S", "1b", 0.5, 0.5, 0.1881], ["F", "2c", 0.5, 0, 0.4876]], "relaxed_in": "r²SCAN", "starting_structure": "a calculated one from the Open Quantum Materials Database"}, "ground_state": {"method": "r²SCAN", "program": "dft", "energy_above_hull_meV_per_atom": 1, "magnetic_order": "none"}, "notes_on_the_results": {"notes": ["No barrier is given for interstitial Ag, since the search in the learned potential failed to reach the saddle of a hop that may decide the barrier, and a second search, in PET-OMat, gave no sound path either. So DFT had no sound path to calculate. The search ran in the learned potential PET-MAD, in a supercell of 64 atoms that repeats every 11.6 Å, with the crystal's lattice held. The interstitial and its saddles were then relaxed again in a cell of 320 atoms (18.4 Å), whose energies are given. The potential has no notion of charge. In PET-MAD the perfect supercell is slightly unstable: relaxed from small random shifts, its atoms end up to 0.50 Å from their sites, and its energy falls by 4.2 meV per atom, or 0.27 eV in all. The hops are those of the distorted supercell, with one of each kind standing for the rest. The interstitial can rest in several forms. Form A is spread out, with 4 Ag atoms off their sites in place of 3, whose sites span 4.11 Å. Form B, which is 0.20 eV higher, is a pair of Ag atoms 3.04 Å apart that share one Ag site. Energies are counted from the interstitial's lowest form. The interstitial's lowest hops are one from form B to form B, in which 2 atoms move together, by 2.24 and 2.24 Å, with its saddle at 0.30 eV in the smaller cell; one from form B to form B, in which 4 atoms move, but not in step, by 2.33, 2.33, 0.96 and 0.96 Å, at 0.30 eV in the smaller cell; one from form B to form B, in which 4 atoms move together, by 2.45, 2.45, 0.96 and 0.96 Å, at 0.30 eV in the smaller cell; one from form A to form B, in which 5 atoms move, but not in step, by 2.15, 1.71, 1.42, 1.13 and 1.05 Å, at 0.45 eV. A saddle that is given only for the smaller cell couldn't be followed into the larger. Of 29 candidate hops, 4 were followed to a saddle. As the potential relaxes them, without DFT, the hops that it followed to a saddle cross the crystal in the ab plane at 0.30 eV, which is at best an upper limit. That figure doesn't count as a value. Halfway along, and roughly relaxed by the potential in the smaller cell, one hop whose saddle wasn't reached lies at 0.12 eV. The search broke down there, so that is no result. Every barrier, place, length and energy here, but the perfect crystal's, comes from structures that the learned potential relaxed and DFT didn't. Fixed settings of the search for hops, unless a run says otherwise: BFGS relaxes the defect's forms to 0.015 eV/Å or for 150 steps, whichever comes first. Each hop is first relaxed halfway along, in up to 5 of the roomiest ways past the atoms in between. Only hops that may bear on a barrier, and a few more, get a band, by one of those ways. Another way gets one only if its middle lies below that band's top, so a lower way can be missed. A band starts with 5 to 9 images between its ends, and has springs of 1 eV/Å² and the improved tangent. FIRE moves it to 0.3 eV/Å or for 25 steps, and then, with its top image climbing and looser limits for the others, to 0.04 eV/Å or for 80 steps. A band that passes a resting place is split there. A top image that hasn't settled is then moved on its own, by BFGS. A hop is given up if its ends relax to other places, if over 0.12 eV/Å is left on its top image, or if an atom jumps over 2.2 Å between images. In a larger cell BFGS relaxes each form and saddle to 0.01 eV/Å or for 110 steps, with a saddle kept from moving along its unstable mode, or along its band if none is found. It counts as lost there if its fastest atom's distance to one of its 4 nearest neighbours changes by over 0.3 Å. Any band still running 120 minutes into the search is stopped, and so is any relaxation at 180 minutes. Fixed settings of the denser bands in PET-MAD: up to 12 hops that still have no saddle, and may decide the easiest path or the barrier that was asked for, get such bands from two starts, and keep the lower. Those have 7 to 35 images between their ends, whatever number the run has set, and springs of 5 eV/Å². FIRE moves them whole for up to 250 steps, and only then do their top images climb, by BFGS. They are given up 220 minutes into the search, and in this potential the search's other two limits on time are 180 minutes longer than usual. Within one search, any second potential only recalculates the energies, with no atom moved, and its figures aren't given here."]}, "run_times": {"this_calculation": ["The learned potential PET-MAD, relaxations and nudged elastic bands for an interstitial's hops, then single points of the smaller cell in PET-OMat (65 atoms, at least 4 paths, minima and saddles relaxed again with 321 atoms): 12 min on 16 vCPUs (Intel Xeon).", "The learned potential PET-OMat, relaxations and nudged elastic bands for an interstitial's hops, unfinished (65 atoms): 33 s on 16 vCPUs (Intel Xeon).", "Together these used 3.3 vCPU-hours."]}}